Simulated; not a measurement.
{"formula": "La2VZnN", "space_group": "P4/mmm", "property": "magnetic ground state among collinear orders", "method": {"name": "r²SCAN", "program": "dft", "known_error": "On metals of V to Ni other than oxides and halides in our tests, it told rightly whether a magnet has a net moment or is an antiferromagnet in 82 of 96, made strong magnets' net moments 14% too large on average, and gave moments to 13 of 22 that have no magnetic order. Its competing phases and elements may have used any of our builds. Put on one zero, their energies agreed within 0.13 meV per atom in nine of ten, but about one magnetic run in fifty ended in another state."}, "notes": ["The moments are spins alone, and a site's is that within a sphere whose radius is about 0.4 of its atom's shortest bond.", "Plain r²SCAN's moments in the antiferromagnetic metals that we tested were about right where the measured ones are large, but 1 to 2 μB too high where those are about 2 μB or less. Plain r²SCAN also gives moments, small or large, to many metals that have no magnetic order."], "caution": "Some of these results are doubtful; see the notes after them.", "structure": {"cell": {"a": 5.305, "c": 3.859}, "sites": [["La", "2e", 0, 0.5, 0.5], ["V", "1a", 0, 0, 0], ["Zn", "1c", 0.5, 0.5, 0], ["N", "1b", 0, 0, 0.5]], "relaxed_in": "r²SCAN", "starting_structure": "a calculated one from the Alexandria database"}, "values": {"magnetic_order": "antiferromagnetic", "kind_of_order_is_decided_in_this_method": true, "net_moment_μB_per_formula_unit": 0.0, "site_moments_μB": {"V": [1.47, -1.47], "N": [0.16, -0.16]}, "list_of_orders": [{"order": "the ground state's order (spins opposed in none of the V–V pairs at 3.87 Å and all at 5.31 Å)", "energy_meV_per_magnetic_atom": -34}, {"order": "parallel spins", "energy_meV_per_magnetic_atom": 0}, {"order": "spins opposed in none of the V–V pairs at 3.87 Å and half at 5.31 Å", "energy_meV_per_magnetic_atom": 10.1}, {"order": "spins opposed in all of the V–V pairs at 3.87 Å and all at 5.31 Å", "energy_meV_per_magnetic_atom": 224}]}, "ground_state": {"method": "r²SCAN", "program": "dft", "energy_above_hull_meV_per_atom": 30}, "notes_on_the_results": {"notes": ["By their coarse meshes of k-points, the list's energies can be several meV off.", "Spins are parallel out to 3.86 Å, and opposed in all of the V–V pairs at 5.30 Å and in all at 6.56 Å. The spins form alternating (110) layers, 3.8 Å apart. The pairs that N bridges at over 140° are V–N–V at 3.86 Å (180°), all parallel.", "This is the lowest state found from seven collinear starts. The list's distances and energies, per V, are from rougher runs with fewer k-points, on the structure relaxed from parallel spins. With the two compared states relaxed and with the full k-points, this state lies 31 meV per V below parallel spins. The list leaves out further states, from +249 up."]}}